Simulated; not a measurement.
{"formula": "Li3VF6", "space_group": "C2/c", "property": "effective masses", "method": {"name": "r²SCAN+U without spin–orbit coupling or phonons, as the bare bands' conductivity masses, averaged over each edge's carriers at 300 K", "program": "The DFT code and BoltzTraP2 26.3.1"}, "notes": ["A carrier's mass is the harmonic mean over directions.", "The distance to the next band is the least at one k-point, among the states within 0.1 eV of the edge.", "A density-of-states mass is that of one band with both spins which would hold as many carriers.", "The moments are held in their order, which a real crystal may have lost at 300 K. Another order, even of nearly the same energy, can halve or double a heavy mass.", "Values are capped at 50 mₑ. A heavier mass is only rough, and the interpolation's noise can make it far too light.", "These masses can depend strongly on the U, and with the same U two codes differed by a quarter in one of our tests. Real carriers in such a crystal may hop as small polarons, which are left out.", "Coordinates of k are in the reciprocal axes of the conventional cell.", "The remaining notes are on the crystal's structure and ground state.", "In our tests on five chlorides and bromides, the gap in r²SCAN with a U was up to 1.5 eV too narrow. We have tested no fluoride, whose gap may be several eV too narrow.", "r²SCAN+U can choose the wrong magnetic order, or give one to a crystal that really has none."], "caution": "Some of these results are doubtful; see the notes after them.", "values": {"electron_mass_mₑ": "over 50", "electron_masses_by_direction_mₑ": {"at 2° from the normal to the bc plane": "over 50", "along b": "over 50", "at 2° from c": "over 50"}, "electron_density_of_states_mass_mₑ": 25, "effective_density_of_conduction_states_at_300_K_per_cm3": 3.1e+21, "conduction_bottom_at": "zone-boundary point k = (1, 0, 0)", "distance_to_the_next_conduction_band_of_its_spin_eV": 0.0, "distance_to_the_conduction_bottom_of_the_other_spin_eV": 1.25, "hole_mass_mₑ": "over 50", "hole_masses_by_direction_mₑ": {"along c": 37, "normal to the bc plane": "over 50", "along b": "over 50"}, "hole_density_of_states_mass_mₑ": 16, "effective_density_of_valence_states_at_300_K_per_cm3": 1.7e+21, "valence_top_at": "zone-boundary point k = (0.5, 0.5, 0)", "distance_to_the_next_valence_band_of_its_spin_eV": 0.0, "distance_to_the_valence_top_of_the_other_spin_eV": "over 3"}, "structure": {"cell": {"a": 14.233, "b": 8.624, "c": 10.052, "beta": 96.78}, "sites": [["Li", "4e", 0, 0.1869, 0.25], ["Li", "8f", 0.0225, 0.3497, 0.5268], ["Li", "8f", 0.1415, 0.1497, 0.7759], ["Li", "8f", 0.1687, 0.3081, 0.047], ["Li", "8f", 0.202, 0.1444, 0.4296], ["V", "4a", 0, 0, 0], ["V", "8f", 0.1622, 0.4983, 0.2923], ["F", "8f", 0.0732, 0.0045, 0.1714], ["F", "8f", 0.0737, 0.1726, 0.4313], ["F", "8f", 0.0784, 0.1626, 0.9399], ["F", "8f", 0.0812, 0.4849, 0.9395], ["F", "8f", 0.09, 0.3399, 0.1923], ["F", "8f", 0.0969, 0.338, 0.6916], ["F", "8f", 0.2335, 0.3353, 0.8852], ["F", "8f", 0.2421, 0.3455, 0.3912], ["F", "8f", 0.2493, 0.0225, 0.8472]], "relaxed_in": "r²SCAN+U (U = 1 eV on V)", "starting_structure": "a measured one from the Crystallography Open Database"}, "ground_state": {"method": "r²SCAN+U", "program": "dft", "energy_above_hull_meV_per_atom": 0, "magnetic_order": "ferromagnetic", "kind_of_order_is_decided_in_this_method": false}, "notes_on_the_results": {"notes": ["Electrons, whose edge lies at the zone-boundary point k = (1, 0, 0): 230 mₑ at 2° from the normal to the bc plane, 250 along b and 1200 at 2° from c, with a harmonic mean of 330. Their density-of-states mass, that of one band with both spins which would hold as many carriers as all their valleys do, is 25.1 mₑ. Two bands of one spin meet at the edge, to within 5 meV. The other spin's edge lies about 1.25 eV higher.", "The valence band comes within 0.02 eV of its top at the zone-boundary point k = (1, 0, 0) too.", "Holes, whose edge lies at the zone-boundary point k = (0.5, 0.5, 0): 36.9 mₑ along c, 1000 normal to the bc plane and 1700 along b, with a harmonic mean of 100. Their band comes within 0.02 eV of that edge at the zone-boundary point k = (1, 0, 0), where the gap counts as direct. Their density-of-states mass, that of one band with both spins which would hold as many carriers as all their valleys do, is 16.3 mₑ. At the edge's own wavevector, the next band of its spin lies 0.05 eV lower. Among the states within 0.1 eV of the edge, that vertical distance falls to zero. The other spin's edge lies about 3.45 eV lower.", "The gap of these bands, 1.83 eV, is well under HSE06's, 3.64, but HSE06 can overstate the gaps of such compounds, so either may be the nearer.", "The interpolation failed our checks on a uniform k-mesh of 84 points, so these masses are from one of 245, with any finer points near the band edges.", "The remaining notes are on the crystal's structure and ground state.", "The magnetic order is undecided, since the lowest states are too close to rank with confidence."], "on_the_method": {"known_error": "We have no test on magnets or on bands as narrow as its electrons' and holes', whose masses depend strongly on the functional and the U, and whose real carriers often hop as small polarons."}}, "run_times": {"this_property": ["r²SCAN+U single point with band energies, 10 runs (60 atoms, 100 k-points, spin-polarised): from 27 s (bands at 2 k-points) to 6.3 min (bands at 320 k-points) on 16 vCPUs, summing to 26 min.", "BoltzTraP2, band interpolation and Boltzmann transport, 2 runs (60 atoms, 18 bands): 6 s (186 irreducible k-points) and 7 s (28 irreducible k-points) on 4 vCPUs (Intel Xeon).", "Together these used 7.0 vCPU-hours."]}}